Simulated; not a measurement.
{"material": "AgZn on 6H-SiC(0001)", "family": "contacts to silicon carbide", "design": {"semiconductor": "6H-SiC", "face": "(0001)", "contact": "AgZn"}, "name": "AgZn on 6H-SiC(0001)", "semiconductor": "6H-SiC", "semiconductor_face": "(0001)", "contact": "AgZn", "contact_structure": "relaxed from COD 9008800", "contact_space_group": "Pm-3m", "spin": "none, so any magnetic order is left out", "terminating_element": null, "segregated_element": null, "method": "Periodic cells of alternating semiconductor and contact, each with two interfaces and its own orientation of the contact, which takes the strain. The learned potential PET-MAD chose each cell's endings and arrangement. Our DFT code then relaxed all but the semiconductor's middle in r²SCAN (PAW, 480 eV). That build's own runs of the bulk crystals set its energies and levels against tables of the crystals' lattices, energies of formation and HSE06 band edges. Those tables and the comparison with measurements were made beforehand, with older builds of our DFT code. The potential searched each cell twice, on slabs with 6 and with 12 Å of the contact, and the first structure was kept unless the second was over 0.02 J/m² lower by that potential. A barrier joins r²SCAN's Fermi level to the bulk's HSE06 band edges through the electrostatic potential in that middle, with spin–orbit coupling in the valence edge. It is the named face's, and the interface energy is the mean of that face's and the opposite one's. The interface energy is against the bulk semiconductor and the strained contact, whose strain energy is the learned potential's, at the chemical potentials given, which are in the middle of any range that is left free, and against the pure element for any added atoms. That with no reservoir has each cell at the potentials that favour it least, of those that the two crystals allow. A relaxation has settled once its forces are under 0.12 eV/Å and the next step promises under 0.03 eV, or once they are under 0.35 eV/Å and two steps have gained under 0.03 eV.", "check_against_measurements": {"summary": "This method failed its comparison with measurements on such contacts. Against 8 published barriers of cleanly laid or reacted contacts on bare 6H-SiC, it was 0.39 eV off (root mean square), and 0.18 eV too high on average. Seven more, on oxygen-covered 3C-SiC, were 0.71 eV too low. Over all 15, the difference between two contacts was 0.51 eV off, which is worse than the 0.41 eV of predicting none, and had the right sign in only 12 of 23 pairs that differ by 0.2 eV or more. Most compounds, and interface energies, are unchecked. The calculated gaps are 0.11 to 0.14 eV under the measured ones in Hara's thesis (Kyoto University). So these values are this method's, and aren't known to be a real contact's.", "properties": {}}, "notes": ["on this polar face the barrier is rough, as the potential's slope in the semiconductor's middle is followed in a straight line to the face", "every interface is clean and at 0 K; the search lets the outer 3 to 4 Å of each crystal mix, which for a reactive metal can take up most or all of the contact, as that may be only 11 Å thick", "the search is short and can miss the lowest arrangement, and the barriers have no image lowering or band bending", "the k-mesh is shifted to leave out the zone's centre, so states at a band's very edge aren't sampled; a negative barrier means that the Fermi level lies in the band, and its size is rough", "VASP supplied the band edges' small steps from the k-mesh to the true extrema, and the spin–orbit shift", "the search could add or remove outer atoms, so the element that meets the contact needn't be the one that usually ends this face"], "caution": "Some of these results are doubtful; see the notes after them.", "electron_barrier_eV": 1.19, "hole_barrier_eV": 1.72, "hse06_band_gap_eV": 2.91, "interface_energy_J_per_m2": 1.77, "interface_energy_with_no_reservoir_J_per_m2": 1.94, "values_are": "means over the cells", "cells_without_a_result": 0, "barrier_standard_error_eV": 0.19, "barrier_standard_error_is": "from the 0.27 eV by which such a contact's cells usually scatter", "chemical_potentials_against_the_elements_eV": {"Si": -0.36, "C": -0.36, "Ag": -0.03, "Zn": -0.03}, "cells": [{"contact_face": "(111)", "contact_strains_percent": [3.9, 3.9], "area_angstrom2": 73.8, "formula": "C72Ag28Si76Zn34", "electron_barrier_eV": 1.33, "hole_barrier_eV": 1.58, "interface_energy_J_per_m2": 1.81, "rough_electron_barrier_at_the_opposite_face_eV": 2.06, "k_mesh": [4, 4, 1], "largest_force_eV_per_angstrom": 0.066, "relaxation_settled": true, "thickest_mixed_layer_angstrom": 0.0, "contact_atoms": 62, "contact_atoms_over_3.6_angstrom_from_the_semiconductors": 40, "structure_from_the_learned_potential": {"lattice_angstrom": [[9.23, -0.0, 0.0], [-4.615, 7.993, 0.0], [0.528, 0.931, 34.928]], "species": ["Ag", "Ag", "Ag", "Ag", "Zn", "Zn", "Zn", "Zn", "Ag", "Ag", "Ag", "Ag", "Zn", "Zn", "Zn", "Zn", "Si", "Si", "Si", "Si", "C", "C", "C", "C", "C", "C", "C", "C", "C", "Si", "Si", "Si", "Si", "Si", "Si", "Si", "Si", "Si", "C", "C", "C", "C", "C", "C", "C", "C", "C", "Si", "Si", "Si", "Si", "Si", "Si", "Si", "Si", "Si", "C", "C", "C", "C", "C", "C", "C", "C", "C", "Si", "Si", "Si", "Si", "Si", "Si", "Si", "Si", "Si", "C", "C", "C", "C", "C", "C", "C", "C", "C", "Si", "Si", "Si", "Si", "Si", "Si", "Si", "Si", "Si", "C", "C", "C", "C", "C", "C", "C", "C", "C", "Si", "Si", "Si", "Si", "Si", "Si", "Si", "Si", "Si", "C", "C", "C", "C", "C", "C", "C", "C", "C", "Si", "Si", "Si", "Si", "Si", "Si", "Si", "Si", "Si", "C", "C", "C", "C", "C", "C", "C", "C", "C", "Si", "Si", "Si", "Si", "Si", "Si", "Si", "Si", "Si", "C", "C", "C", "C", "C", "C", "C", "C", "C", "Si", "Si", "Si", "Si", "Si", "Si", "Si", "Si", "Si", "Zn", "Zn", "Zn", "Zn", "Zn", "Zn", "Ag", "Ag", "Ag", "Zn", "Ag", "Zn", "Zn", "Zn", "Ag", "Ag", "Ag", "Ag", "Zn", "Zn", "Zn", "Zn", "Ag", "Ag", "Ag", "Ag", "Zn", "Zn", "Zn", "Zn", "Ag", "Ag", "Ag", "Ag", "Zn", "Zn", "Zn", "Zn", "Ag", "Ag", "Ag", "Ag", "Zn", "Zn", "Zn", "Zn"], "cartesian_positions_angstrom": [[0.426, 5.747, -13.024], [7.749, 1.432, -12.021], [5.115, 6.001, -12.465], [3.056, 2.301, -12.79], [-1.667, 4.102, -12.473], [1.455, 0.675, -11.604], [2.825, 4.787, -11.81], [4.922, 0.409, -11.589], [5.343, 3.131, -11.496], [-1.643, 6.552, -11.268], [0.627, 3.203, -11.243], [3.032, 7.117, -10.018], [3.264, 2.033, -9.954], [6.353, 1.483, -9.752], [4.485, 4.871, -9.787], [-1.496, 4.346, -9.849], [0.296, 6.877, -9.683], [1.512, 4.891, -9.68], [-0.121, 1.311, -9.726], [-3.545, 7.123, -9.696], [3.077, 1.801, -7.938], [-0.008, 7.114, -7.846], [1.544, 4.464, -7.852], [-0.02, 1.749, -7.884], [-3.102, 7.105, -7.859], [6.149, 1.765, -7.81], [4.605, 4.454, -7.827], [-1.549, 4.419, -7.842], [3.059, 7.104, -7.739], [4.612, 2.672, -7.3], [3.063, 0.041, -7.311], [1.547, 2.66, -7.317], [6.147, 5.305, -7.251], [7.664, 2.659, -7.241], [6.155, 0.014, -7.198], [3.092, 5.337, -7.202], [-0.033, 5.316, -7.228], [4.588, 7.977, -7.19], [0.001, -0.001, -5.322], [7.698, 2.662, -5.333], [6.154, 5.324, -5.344], [-1.552, 7.991, -5.372], [1.527, 2.655, -5.379], [0.007, 5.333, -5.339], [1.528, 7.995, -5.308], [4.598, 2.655, -5.365], [3.076, 5.315, -5.312], [3.071, 7.098, -4.703], [6.14, 1.786, -4.726], [4.618, 4.422, -4.726], [-3.079, 7.097, -4.723], [-0.002, 1.772, -4.719], [-1.535, 4.443, -4.72], [-0.012, 7.109, -4.722], [3.07, 1.773, -4.747], [1.536, 4.428, -4.724], [3.077, 7.105, -2.831], [6.153, 1.776, -2.831], [4.615, 4.441, -2.831], [-3.077, 7.105, -2.831], [-0.0, 1.776, -2.831], [-1.538, 4.441, -2.831], [-0.0, 7.105, -2.831], [3.077, 1.776, -2.831], [1.538, 4.441, -2.831], [1.538, 6.217, -2.204], [4.615, 0.888, -2.204], [3.077, 3.553, -2.204], [4.615, 6.217, -2.204], [7.692, 0.888, -2.204], [6.153, 3.553, -2.204], [-1.538, 6.217, -2.204], [1.538, 0.888, -2.204], [-0.0, 3.553, -2.204], [1.538, 6.217, -0.317], [4.615, 0.888, -0.317], [3.077, 3.553, -0.317], [4.615, 6.217, -0.317], [7.692, 0.888, -0.317], [6.153, 3.553, -0.317], [-1.538, 6.217, -0.317], [1.538, 0.888, -0.317], [-0.0, 3.553, -0.317], [0.0, 0.0, 0.314], [7.692, 2.664, 0.314], [6.153, 5.329, 0.314], [-1.538, 7.993, 0.314], [1.538, 2.664, 0.314], [-0.0, 5.329, 0.314], [1.538, 7.993, 0.314], [4.615, 2.664, 0.314], [3.077, 5.329, 0.314], [0.0, 0.0, 2.206], [7.692, 2.664, 2.206], [6.153, 5.329, 2.206], [-1.538, 7.993, 2.206], [1.538, 2.664, 2.206], [-0.0, 5.329, 2.206], [1.538, 7.993, 2.206], [4.615, 2.664, 2.206], [3.077, 5.329, 2.206], [1.538, 6.217, 2.831], [4.615, 0.888, 2.831], [3.077, 3.553, 2.831], [4.615, 6.217, 2.831], [7.692, 0.888, 2.831], [6.153, 3.553, 2.831], [-1.538, 6.217, 2.831], [1.538, 0.888, 2.831], [-0.0, 3.553, 2.831], [1.544, 6.216, 4.717], [4.618, 0.888, 4.72], [3.08, 3.556, 4.718], [4.613, 6.214, 4.719], [7.697, 0.885, 4.72], [6.152, 3.544, 4.722], [-1.537, 6.21, 4.722], [1.535, 0.888, 4.72], [0.002, 3.553, 4.722], [3.078, 7.102, 5.354], [6.157, 1.766, 5.352], [4.616, 4.44, 5.35], [-3.08, 7.102, 5.338], [0.001, 1.777, 5.35], [-1.542, 4.436, 5.348], [0.007, 7.102, 5.341], [3.077, 1.78, 5.343], [1.544, 4.442, 5.345], [0.006, 7.107, 7.228], [3.08, 1.78, 7.234], [-3.089, 7.111, 7.225], [1.539, 4.444, 7.232], [6.149, 1.779, 7.243], [-1.542, 4.45, 7.24], [4.614, 4.442, 7.241], [0.0, 1.789, 7.244], [3.084, 7.103, 7.247], [-1.541, 7.991, 7.83], [0.003, 5.331, 7.858], [-1.543, 2.671, 7.867], [3.075, 5.324, 7.874], [-4.616, 8.007, 7.871], [4.615, 2.667, 7.873], [1.546, 2.674, 7.87], [1.543, 7.992, 7.874], [6.146, 5.343, 7.874], [-1.536, 7.994, 9.696], [-0.007, 5.321, 9.742], [7.69, 2.671, 9.759], [4.623, 2.663, 9.776], [3.084, 5.297, 9.77], [9.221, 0.022, 9.772], [1.561, 2.69, 9.778], [1.537, 7.982, 9.78], [6.137, 5.363, 9.793], [-3.068, 7.161, 10.401], [-0.021, 7.1, 10.376], [3.08, 1.746, 10.384], [-1.548, 4.452, 10.411], [0.016, 1.803, 10.42], [3.082, 7.084, 10.402], [6.16, 1.761, 10.431], [1.523, 4.463, 10.442], [4.622, 4.434, 10.445], [3.332, 6.555, 12.673], [-0.636, 6.881, 12.699], [4.287, 1.535, 12.722], [0.022, 2.522, 12.809], [-1.72, 4.454, 12.807], [6.749, 1.734, 12.843], [1.83, 0.677, 12.685], [4.731, 4.162, 12.991], [1.258, 4.853, 13.061], [4.144, 8.328, 14.29], [1.429, 7.512, 14.328], [2.701, 2.999, 14.287], [5.891, 6.416, 13.704], [-1.484, 2.957, 14.832], [-1.024, 5.803, 15.032], [5.169, 2.042, 15.326], [3.525, 5.646, 15.171], [0.784, 2.073, 15.83], [2.952, 0.421, 15.34], [1.171, 4.795, 15.954], [7.437, 0.845, 16.479], [5.897, 4.596, 15.677], [-1.568, 3.41, 17.436], [-3.913, 7.356, 16.623], [3.102, 3.234, 16.968], [0.427, 7.49, 16.912], [0.791, 2.458, 18.486], [-1.802, 6.088, 17.565], [5.359, 2.038, 18.185], [2.876, 6.45, 17.699], [5.067, 4.791, 18.203], [7.889, 0.869, 19.115], [0.673, 5.123, 18.592], [2.809, 0.682, 18.419], [-1.143, 3.518, 20.106], [-3.877, 7.176, 19.411], [3.256, 3.095, 19.573], [0.872, 7.713, 19.488], [3.197, 5.764, 20.308], [6.034, 2.044, 20.92], [-1.428, 6.309, 20.189], [0.98, 1.381, 20.927], [5.678, 4.73, 20.83], [7.841, 0.048, 21.765], [1.193, 4.091, 21.021], [3.636, 0.725, 21.209]]}, "structure_relaxed_in_r2scan": {"lattice_angstrom": [[9.23, 0.0, 0.0], [-4.615, 7.993, 0.0], [0.329, 0.922, 34.765]], "species": ["Ag", "Ag", "Ag", "Ag", "Zn", "Zn", "Zn", "Zn", "Ag", "Ag", "Ag", "Ag", "Zn", "Zn", "Zn", "Zn", "Si", "Si", "Si", "Si", "C", "C", "C", "C", "C", "C", "C", "C", "C", "Si", "Si", "Si", "Si", "Si", "Si", "Si", "Si", "Si", "C", "C", "C", "C", "C", "C", "C", "C", "C", "Si", "Si", "Si", "Si", "Si", "Si", "Si", "Si", "Si", "C", "C", "C", "C", "C", "C", "C", "C", "C", "Si", "Si", "Si", "Si", "Si", "Si", "Si", "Si", "Si", "C", "C", "C", "C", "C", "C", "C", "C", "C", "Si", "Si", "Si", "Si", "Si", "Si", "Si", "Si", "Si", "C", "C", "C", "C", "C", "C", "C", "C", "C", "Si", "Si", "Si", "Si", "Si", "Si", "Si", "Si", "Si", "C", "C", "C", "C", "C", "C", "C", "C", "C", "Si", "Si", "Si", "Si", "Si", "Si", "Si", "Si", "Si", "C", "C", "C", "C", "C", "C", "C", "C", "C", "Si", "Si", "Si", "Si", "Si", "Si", "Si", "Si", "Si", "C", "C", "C", "C", "C", "C", "C", "C", "C", "Si", "Si", "Si", "Si", "Si", "Si", "Si", "Si", "Si", "Zn", "Zn", "Zn", "Zn", "Zn", "Zn", "Ag", "Ag", "Ag", "Zn", "Ag", "Zn", "Zn", "Zn", "Ag", "Ag", "Ag", "Ag", "Zn", "Zn", "Zn", "Zn", "Ag", "Ag", "Ag", "Ag", "Zn", "Zn", "Zn", "Zn", "Ag", "Ag", "Ag", "Ag", "Zn", "Zn", "Zn", "Zn", "Ag", "Ag", "Ag", "Ag", "Zn", "Zn", "Zn", "Zn"], "cartesian_positions_angstrom": [[0.421, 5.704, -13.12], [7.843, 1.424, -12.271], [5.112, 5.933, -12.102], [3.013, 2.19, -12.766], [-1.738, 4.188, -12.485], [1.39, 0.792, -11.431], [2.776, 4.733, -11.849], [5.397, 0.199, -11.687], [5.332, 3.002, -11.535], [-1.556, 6.742, -11.362], [0.541, 3.28, -11.284], [3.068, 7.116, -10.054], [3.373, 1.952, -9.933], [6.437, 1.55, -9.759], [4.433, 4.722, -9.788], [-1.529, 4.375, -9.873], [0.309, 6.855, -9.683], [1.5, 4.852, -9.676], [-0.188, 1.447, -9.673], [-3.497, 7.145, -9.692], [3.093, 1.787, -7.931], [0.006, 7.107, -7.862], [1.547, 4.458, -7.853], [-0.002, 1.754, -7.844], [-3.101, 7.107, -7.871], [6.162, 1.77, -7.803], [4.61, 4.448, -7.824], [-1.539, 4.435, -7.86], [3.074, 7.104, -7.766], [4.622, 2.667, -7.281], [3.077, 0.031, -7.308], [1.567, 2.656, -7.302], [6.154, 5.306, -7.258], [7.676, 2.673, -7.236], [6.163, 0.016, -7.215], [3.096, 5.333, -7.21], [-0.024, 5.317, -7.224], [4.596, 7.983, -7.182], [0.002, -0.0, -5.31], [7.698, 2.667, -5.335], [6.157, 5.333, -5.347], [-1.541, 7.996, -5.382], [1.541, 2.665, -5.378], [-0.001, 5.329, -5.337], [1.533, 7.991, -5.321], [4.614, 2.665, -5.354], [3.075, 5.326, -5.319], [3.071, 7.102, -4.709], [6.15, 1.781, -4.724], [4.618, 4.436, -4.724], [-3.068, 7.104, -4.722], [0.006, 1.785, -4.721], [-1.54, 4.441, -4.719], [-0.007, 7.108, -4.725], [3.079, 1.779, -4.738], [1.538, 4.435, -4.723], [3.077, 7.105, -2.831], [6.153, 1.776, -2.831], [4.615, 4.441, -2.831], [-3.077, 7.105, -2.831], [0.0, 1.776, -2.831], [-1.538, 4.441, -2.831], [0.0, 7.105, -2.831], [3.077, 1.776, -2.831], [1.538, 4.441, -2.831], [1.538, 6.217, -2.204], [4.615, 0.888, -2.204], [3.077, 3.553, -2.204], [4.615, 6.217, -2.204], [7.692, 0.888, -2.204], [6.153, 3.553, -2.204], [-1.538, 6.217, -2.204], [1.538, 0.888, -2.204], [0.0, 3.553, -2.204], [1.538, 6.217, -0.317], [4.615, 0.888, -0.317], [3.077, 3.553, -0.317], [4.615, 6.217, -0.317], [7.692, 0.888, -0.317], [6.153, 3.553, -0.317], [-1.538, 6.217, -0.317], [1.538, 0.888, -0.317], [0.0, 3.553, -0.317], [0.0, 0.0, 0.314], [7.692, 2.664, 0.314], [6.153, 5.329, 0.314], [-1.538, 7.993, 0.314], [1.538, 2.664, 0.314], [0.0, 5.329, 0.314], [1.538, 7.993, 0.314], [4.615, 2.664, 0.314], [3.077, 5.329, 0.314], [0.0, 0.0, 2.206], [7.692, 2.664, 2.206], [6.153, 5.329, 2.206], [-1.538, 7.993, 2.206], [1.538, 2.664, 2.206], [0.0, 5.329, 2.206], [1.538, 7.993, 2.206], [4.615, 2.664, 2.206], [3.077, 5.329, 2.206], [1.538, 6.217, 2.831], [4.615, 0.888, 2.831], [3.077, 3.553, 2.831], [4.615, 6.217, 2.831], [7.692, 0.888, 2.831], [6.153, 3.553, 2.831], [-1.538, 6.217, 2.831], [1.538, 0.888, 2.831], [0.0, 3.553, 2.831], [1.545, 6.213, 4.72], [4.621, 0.885, 4.723], [3.082, 3.551, 4.72], [4.617, 6.213, 4.722], [7.698, 0.885, 4.727], [6.157, 3.547, 4.725], [-1.535, 6.214, 4.723], [1.543, 0.887, 4.723], [0.001, 3.551, 4.724], [3.081, 7.101, 5.35], [6.16, 1.77, 5.352], [4.621, 4.437, 5.348], [-3.076, 7.102, 5.342], [0.007, 1.776, 5.352], [-1.538, 4.439, 5.351], [0.008, 7.1, 5.341], [3.083, 1.777, 5.343], [1.542, 4.436, 5.343], [0.014, 7.093, 7.229], [3.091, 1.778, 7.234], [-3.078, 7.103, 7.231], [1.544, 4.434, 7.232], [6.166, 1.763, 7.251], [-1.54, 4.44, 7.248], [4.625, 4.434, 7.242], [0.014, 1.779, 7.25], [3.084, 7.096, 7.248], [-1.528, 7.985, 7.826], [0.008, 5.318, 7.865], [-1.529, 2.662, 7.876], [3.083, 5.311, 7.869], [-4.611, 7.995, 7.871], [4.634, 2.66, 7.873], [1.558, 2.668, 7.876], [1.546, 7.977, 7.882], [6.151, 5.334, 7.884], [-1.52, 7.98, 9.693], [0.005, 5.312, 9.763], [7.708, 2.667, 9.774], [4.652, 2.655, 9.783], [3.086, 5.296, 9.762], [9.234, 0.014, 9.781], [1.579, 2.67, 9.797], [1.549, 7.962, 9.805], [6.142, 5.351, 9.802], [-3.053, 7.142, 10.383], [-0.014, 7.087, 10.386], [3.111, 1.732, 10.363], [-1.546, 4.452, 10.412], [0.032, 1.794, 10.422], [3.103, 7.068, 10.401], [6.188, 1.748, 10.423], [1.543, 4.448, 10.436], [4.619, 4.431, 10.461], [3.405, 6.489, 12.67], [-0.723, 6.867, 12.711], [4.154, 1.512, 12.631], [-0.004, 2.463, 12.789], [-1.724, 4.424, 12.798], [6.647, 1.761, 12.828], [1.703, 0.533, 12.627], [4.735, 4.132, 13.01], [1.252, 4.832, 13.012], [4.013, 8.357, 14.283], [1.41, 7.381, 14.336], [2.502, 2.841, 14.162], [5.879, 6.379, 13.858], [-1.482, 2.9, 14.787], [-0.937, 5.716, 15.052], [5.13, 1.966, 15.078], [3.386, 5.462, 15.135], [0.718, 2.019, 16.013], [2.806, 0.338, 15.311], [1.13, 4.715, 16.234], [7.397, 0.87, 16.527], [5.852, 4.503, 15.627], [-1.331, 3.692, 17.255], [-4.184, 7.27, 16.54], [3.256, 3.086, 16.772], [0.262, 7.751, 16.937], [1.136, 3.1, 18.503], [-1.954, 6.251, 17.489], [5.652, 2.2, 17.922], [2.709, 6.36, 17.581], [5.024, 4.846, 18.117], [8.224, 1.531, 19.092], [0.295, 5.609, 18.796], [2.391, 0.765, 18.226], [-1.572, 4.025, 19.876], [-4.459, 7.196, 19.294], [3.61, 2.925, 19.417], [1.494, 7.893, 19.338], [2.824, 5.449, 20.128], [5.955, 2.238, 20.711], [-2.013, 6.621, 20.202], [1.184, 1.134, 20.858], [5.27, 4.873, 20.791], [7.828, -0.068, 21.437], [0.828, 3.848, 20.915], [3.876, 0.73, 20.814]]}}, {"contact_face": "(111)", "contact_strains_percent": [5.8, 5.8], "area_angstrom2": 57.4, "formula": "C56Ag21Si59Zn23", "electron_barrier_eV": 1.05, "hole_barrier_eV": 1.86, "interface_energy_J_per_m2": 1.73, "rough_electron_barrier_at_the_opposite_face_eV": 2.56, "k_mesh": [4, 4, 1], "largest_force_eV_per_angstrom": 0.053, "relaxation_settled": true, "thickest_mixed_layer_angstrom": 0.0, "contact_atoms": 44, "contact_atoms_over_3.6_angstrom_from_the_semiconductors": 25, "structure_from_the_learned_potential": {"lattice_angstrom": [[-1.538, 7.993, 0.0], [-6.153, -5.329, 0.0], [-2.867, 0.426, 33.887]], "species": ["Zn", "Ag", "Ag", "Zn", "Ag", "Ag", "Zn", "Ag", "Ag", "Zn", "Zn", "Si", "Si", "Si", "C", "C", "C", "C", "C", "C", "C", "Si", "Si", "Si", "Si", "Si", "Si", "Si", "C", "C", "C", "C", "C", "C", "C", "Si", "Si", "Si", "Si", "Si", "Si", "Si", "C", "C", "C", "C", "C", "C", "C", "Si", "Si", "Si", "Si", "Si", "Si", "Si", "C", "C", "C", "C", "C", "C", "C", "Si", "Si", "Si", "Si", "Si", "Si", "Si", "C", "C", "C", "C", "C", "C", "C", "Si", "Si", "Si", "Si", "Si", "Si", "Si", "C", "C", "C", "C", "C", "C", "C", "Si", "Si", "Si", "Si", "Si", "Si", "Si", "C", "C", "C", "C", "C", "C", "C", "Si", "Si", "Si", "Si", "Si", "Si", "Si", "C", "C", "C", "C", "C", "C", "C", "Si", "Si", "Si", "Si", "Si", "Si", "Si", "Zn", "Zn", "Zn", "Zn", "Zn", "Zn", "Ag", "Ag", "Ag", "Ag", "Ag", "Ag", "Zn", "Zn", "Zn", "Ag", "Ag", "Ag", "Zn", "Zn", "Zn", "Ag", "Ag", "Ag", "Zn", "Zn", "Zn", "Ag", "Ag", "Ag", "Zn", "Zn", "Zn"], "cartesian_positions_angstrom": [[-2.135, 3.921, -12.583], [-3.564, -0.676, -12.767], [-7.035, 2.801, -12.032], [-2.911, 6.08, -11.528], [-4.134, 1.989, -11.708], [-5.557, -2.435, -11.566], [-6.28, 0.107, -11.8], [-4.721, 4.436, -10.115], [-1.64, 4.123, -10.006], [-4.417, -0.651, -9.885], [-6.284, 1.817, -9.771], [-0.336, 1.592, -9.701], [-1.608, -0.492, -9.658], [-2.784, 1.633, -9.685], [-4.614, 4.447, -7.875], [-6.155, -3.55, -7.853], [-4.613, -0.869, -7.862], [-6.156, 1.786, -7.811], [-1.546, 4.426, -7.808], [-1.534, -0.875, -7.83], [-3.08, 1.768, -7.827], [-6.171, -0.01, -7.286], [-3.079, 5.295, -7.292], [-4.579, -2.649, -7.306], [-4.631, 2.708, -7.276], [-1.544, 2.691, -7.229], [-7.671, 2.67, -7.215], [-3.103, -0.012, -7.221], [-4.621, -2.653, -5.37], [-6.159, 0.01, -5.352], [-3.082, 0.006, -5.322], [-4.612, 2.675, -5.362], [-0.003, 0.007, -5.321], [-1.552, 2.666, -5.328], [-3.093, 5.345, -5.353], [-6.156, -3.54, -4.74], [-1.552, 4.453, -4.739], [-4.628, -0.884, -4.736], [-6.148, 1.788, -4.733], [-1.541, -0.883, -4.731], [-3.09, 1.788, -4.732], [-4.624, 4.446, -4.744], [-6.153, -3.553, -2.831], [-1.538, 4.441, -2.831], [-4.615, -0.888, -2.831], [-6.153, 1.776, -2.831], [-1.538, -0.888, -2.831], [-3.077, 1.776, -2.831], [-4.615, 4.441, -2.831], [-1.538, 0.888, -2.204], [-3.077, 3.553, -2.204], [-6.153, -1.776, -2.204], [-1.538, 6.217, -2.204], [-3.077, -1.776, -2.204], [-4.615, 0.888, -2.204], [-6.153, 3.553, -2.204], [-1.538, 0.888, -0.317], [-3.077, 3.553, -0.317], [-6.153, -1.776, -0.317], [-1.538, 6.217, -0.317], [-3.077, -1.776, -0.317], [-4.615, 0.888, -0.317], [-6.153, 3.553, -0.317], [-4.615, -2.664, 0.314], [-6.153, 0.0, 0.314], [-3.077, 0.0, 0.314], [-4.615, 2.664, 0.314], [0.0, 0.0, 0.314], [-1.538, 2.664, 0.314], [-3.077, 5.329, 0.314], [-4.615, -2.664, 2.206], [-6.153, 0.0, 2.206], [-3.077, 0.0, 2.206], [-4.615, 2.664, 2.206], [0.0, 0.0, 2.206], [-1.538, 2.664, 2.206], [-3.077, 5.329, 2.206], [-1.538, 0.888, 2.831], [-3.077, 3.553, 2.831], [-6.153, -1.776, 2.831], [-1.538, 6.217, 2.831], [-3.077, -1.776, 2.831], [-4.615, 0.888, 2.831], [-6.153, 3.553, 2.831], [-1.544, 0.903, 4.717], [-3.077, 3.557, 4.723], [-6.152, -1.766, 4.723], [-1.533, 6.223, 4.729], [-3.078, -1.765, 4.724], [-4.619, 0.899, 4.722], [-6.156, 3.568, 4.722], [-6.16, -3.544, 5.349], [-1.539, 4.44, 5.346], [-4.618, -0.877, 5.349], [-6.149, 1.787, 5.361], [-1.537, -0.874, 5.35], [-3.082, 1.78, 5.355], [-4.61, 4.448, 5.359], [-6.15, -3.54, 7.246], [-6.146, 1.777, 7.26], [-4.618, 4.429, 7.26], [-1.548, -0.879, 7.252], [-4.611, -0.874, 7.234], [-1.532, 4.447, 7.235], [-3.088, 1.787, 7.253], [-7.693, 2.673, 7.883], [-3.084, 0.01, 7.874], [-4.611, -2.649, 7.865], [-1.542, 2.67, 7.854], [-4.618, 2.661, 7.902], [-3.076, 5.329, 7.872], [-6.15, -0.004, 7.876], [-7.704, 2.665, 9.79], [-4.6, -2.638, 9.766], [-3.093, 5.326, 9.761], [-1.54, 2.673, 9.746], [-3.089, 0.021, 9.77], [-6.164, 0.001, 9.792], [-4.614, 2.653, 9.84], [-3.041, 1.772, 10.43], [-1.562, -0.893, 10.424], [-4.617, -0.877, 10.439], [-6.146, -3.522, 10.396], [-1.562, 4.438, 10.421], [-4.616, 4.467, 10.426], [-6.192, 1.762, 10.443], [-4.134, -0.452, 12.91], [-5.588, -4.598, 12.742], [-4.439, 2.399, 12.635], [-2.261, 4.231, 12.799], [-1.492, -1.124, 12.861], [-6.042, -2.142, 12.813], [-4.848, 4.888, 12.946], [-2.095, 1.468, 12.814], [-6.488, 0.934, 12.989], [-3.828, 1.233, 15.118], [-5.087, -3.382, 15.179], [-2.104, 5.631, 15.078], [-4.117, 3.829, 15.441], [-5.781, -0.664, 15.102], [-1.044, 0.252, 15.05], [-1.554, 2.845, 15.278], [-3.146, -1.45, 15.201], [-6.297, 1.979, 16.154], [-6.39, -4.14, 17.334], [-2.197, 4.318, 17.303], [-4.437, -0.319, 17.296], [-4.096, 2.374, 17.847], [-6.178, -1.929, 18.714], [-1.646, -1.021, 17.585], [-1.955, 1.492, 19.291], [-3.575, -2.888, 17.893], [-6.507, 0.711, 18.531], [-4.84, -4.698, 19.417], [-2.846, 4.262, 19.73], [-3.687, -0.702, 19.805], [-4.404, 1.812, 20.653], [-6.148, -3.018, 21.174], [-0.767, -0.971, 19.989]]}, "structure_relaxed_in_r2scan": {"lattice_angstrom": [[-1.538, 7.993, 0.0], [-6.153, -5.329, 0.0], [-2.448, 0.416, 33.795]], "species": ["Zn", "Ag", "Ag", "Zn", "Ag", "Ag", "Zn", "Ag", "Ag", "Zn", "Zn", "Si", "Si", "Si", "C", "C", "C", "C", "C", "C", "C", "Si", "Si", "Si", "Si", "Si", "Si", "Si", "C", "C", "C", "C", "C", "C", "C", "Si", "Si", "Si", "Si", "Si", "Si", "Si", "C", "C", "C", "C", "C", "C", "C", "Si", "Si", "Si", "Si", "Si", "Si", "Si", "C", "C", "C", "C", "C", "C", "C", "Si", "Si", "Si", "Si", "Si", "Si", "Si", "C", "C", "C", "C", "C", "C", "C", "Si", "Si", "Si", "Si", "Si", "Si", "Si", "C", "C", "C", "C", "C", "C", "C", "Si", "Si", "Si", "Si", "Si", "Si", "Si", "C", "C", "C", "C", "C", "C", "C", "Si", "Si", "Si", "Si", "Si", "Si", "Si", "C", "C", "C", "C", "C", "C", "C", "Si", "Si", "Si", "Si", "Si", "Si", "Si", "Zn", "Zn", "Zn", "Zn", "Zn", "Zn", "Ag", "Ag", "Ag", "Ag", "Ag", "Ag", "Zn", "Zn", "Zn", "Ag", "Ag", "Ag", "Zn", "Zn", "Zn", "Ag", "Ag", "Ag", "Zn", "Zn", "Zn", "Ag", "Ag", "Ag", "Zn", "Zn", "Zn"], "cartesian_positions_angstrom": [[-2.296, 3.715, -12.41], [-3.398, -0.758, -12.32], [-7.291, 2.801, -11.69], [-2.8, 5.957, -11.454], [-4.256, 1.913, -11.731], [-5.66, -2.401, -11.768], [-6.32, 0.124, -11.883], [-4.578, 4.456, -10.05], [-1.468, 4.152, -9.972], [-4.442, -0.896, -9.854], [-6.128, 1.551, -9.747], [-0.371, 1.73, -9.716], [-1.642, -0.453, -9.706], [-2.818, 1.673, -9.682], [-4.62, 4.447, -7.851], [-6.167, -3.552, -7.875], [-4.608, -0.876, -7.851], [-6.149, 1.773, -7.809], [-1.533, 4.444, -7.798], [-1.533, -0.858, -7.876], [-3.08, 1.782, -7.834], [-6.153, -0.006, -7.248], [-3.08, 5.321, -7.297], [-4.597, -2.654, -7.29], [-4.628, 2.691, -7.262], [-1.543, 2.694, -7.207], [-7.67, 2.661, -7.233], [-3.096, -0.0, -7.216], [-4.623, -2.665, -5.362], [-6.147, -0.0, -5.334], [-3.074, 0.001, -5.331], [-4.608, 2.667, -5.345], [0.002, 0.004, -5.34], [-1.537, 2.659, -5.323], [-3.078, 5.342, -5.36], [-6.149, -3.55, -4.721], [-1.54, 4.451, -4.731], [-4.619, -0.894, -4.726], [-6.144, 1.776, -4.727], [-1.536, -0.89, -4.724], [-3.08, 1.779, -4.718], [-4.614, 4.447, -4.739], [-6.153, -3.553, -2.831], [-1.538, 4.441, -2.831], [-4.615, -0.888, -2.831], [-6.153, 1.776, -2.831], [-1.538, -0.888, -2.831], [-3.077, 1.776, -2.831], [-4.615, 4.441, -2.831], [-1.538, 0.888, -2.204], [-3.077, 3.553, -2.204], [-6.153, -1.776, -2.204], [-1.538, 6.217, -2.204], [-3.077, -1.776, -2.204], [-4.615, 0.888, -2.204], [-6.153, 3.553, -2.204], [-1.538, 0.888, -0.317], [-3.077, 3.553, -0.317], [-6.153, -1.776, -0.317], [-1.538, 6.217, -0.317], [-3.077, -1.776, -0.317], [-4.615, 0.888, -0.317], [-6.153, 3.553, -0.317], [-4.615, -2.664, 0.314], [-6.153, 0.0, 0.314], [-3.077, 0.0, 0.314], [-4.615, 2.664, 0.314], [0.0, 0.0, 0.314], [-1.538, 2.664, 0.314], [-3.077, 5.329, 0.314], [-4.615, -2.664, 2.206], [-6.153, 0.0, 2.206], [-3.077, 0.0, 2.206], [-4.615, 2.664, 2.206], [0.0, 0.0, 2.206], [-1.538, 2.664, 2.206], [-3.077, 5.329, 2.206], [-1.538, 0.888, 2.831], [-3.077, 3.553, 2.831], [-6.153, -1.776, 2.831], [-1.538, 6.217, 2.831], [-3.077, -1.776, 2.831], [-4.615, 0.888, 2.831], [-6.153, 3.553, 2.831], [-1.537, 0.879, 4.727], [-3.076, 3.543, 4.727], [-6.152, -1.787, 4.725], [-1.538, 6.207, 4.725], [-3.077, -1.786, 4.727], [-4.615, 0.878, 4.727], [-6.152, 3.542, 4.726], [-6.151, -3.564, 5.346], [-1.536, 4.43, 5.345], [-4.616, -0.9, 5.347], [-6.153, 1.764, 5.346], [-1.537, -0.9, 5.345], [-3.077, 1.765, 5.345], [-4.616, 4.429, 5.346], [-6.148, -3.573, 7.244], [-6.152, 1.755, 7.246], [-4.615, 4.419, 7.244], [-1.536, -0.91, 7.238], [-4.616, -0.908, 7.246], [-1.535, 4.419, 7.24], [-3.078, 1.755, 7.243], [-7.692, 2.642, 7.869], [-3.073, -0.027, 7.866], [-4.611, -2.684, 7.874], [-1.535, 2.64, 7.861], [-4.615, 2.641, 7.864], [-3.073, 5.305, 7.862], [-6.153, -0.022, 7.874], [-7.692, 2.632, 9.773], [-4.605, -2.688, 9.787], [-3.069, 5.291, 9.76], [-1.526, 2.624, 9.759], [-3.067, -0.042, 9.762], [-6.154, -0.035, 9.79], [-4.611, 2.63, 9.788], [-3.047, 1.722, 10.391], [-1.536, -0.933, 10.432], [-4.604, -0.91, 10.429], [-6.142, -3.58, 10.413], [-1.54, 4.386, 10.399], [-4.601, 4.425, 10.408], [-6.169, 1.74, 10.406], [-4.222, -0.35, 12.842], [-5.766, -4.438, 12.773], [-4.532, 2.546, 12.448], [-2.257, 4.393, 12.759], [-1.516, -1.021, 12.837], [-6.124, -2.014, 12.802], [-4.855, 4.971, 13.008], [-2.266, 1.529, 12.903], [-6.531, 1.106, 13.003], [-4.242, 1.404, 15.032], [-5.186, -3.285, 15.237], [-2.235, 5.691, 15.041], [-4.235, 3.977, 15.575], [-5.961, -0.618, 15.017], [-1.013, 0.296, 15.065], [-1.784, 2.843, 15.37], [-3.269, -1.227, 15.261], [-6.475, 2.09, 16.653], [-6.779, -3.922, 17.421], [-1.461, 4.6, 17.267], [-4.752, -0.118, 17.292], [-3.765, 2.44, 17.729], [-5.964, -1.903, 18.948], [-1.521, -1.115, 17.529], [-1.925, 1.884, 19.656], [-3.647, -2.676, 17.661], [-6.486, 0.738, 19.125], [-4.683, -4.556, 19.222], [-2.958, 4.62, 19.473], [-3.463, -0.595, 19.678], [-4.373, 1.808, 20.402], [-5.844, -3.148, 21.202], [-0.808, -0.508, 19.944]]}}], "notes_on_the_results": {"notes": ["the search could add or remove atoms at the chemical potentials given, as if from a reservoir, and the interface energy includes what that gained; had the two crystals been their only source, with pure elements left over, the same cells would give 1.94 J/m², or less if those elements reacted in turn", "in cells 1 and 2 the thin contact has sheared, changed its structure or lost its order, as most atoms in its middle have left its crystal's sites, and the interface energy includes what that gained"]}, "run_times": ["structure search with the learned potential PET-MAD, 2 runs (159 to 224 atoms): 718 to 958 s each on 16 vCPUs (AMD EPYC).", "r²SCAN relaxation in our DFT code (159 atoms): 292 s on 16 vCPUs (Intel Xeon).", "r²SCAN single point in our DFT code (159 atoms): 236 s on 16 vCPUs (Intel Xeon).", "structure search with the learned potential PET-MAD, 2 runs (172 to 210 atoms): 786 to 980 s each on 16 vCPUs (Intel Xeon).", "r²SCAN relaxation of a contact's cell in our DFT code (210 atoms): 323 s on 16 vCPUs (AMD EPYC).", "r²SCAN single point of a contact's cell in our DFT code (210 atoms): 93 s on 32 vCPUs (AMD EPYC).", "r²SCAN single point of the bulk semiconductor in our DFT code (12 atoms): 5 s on 16 vCPUs (AMD EPYC).", "r²SCAN single points of the bulk references in our DFT code, 4 runs (1 to 12 atoms): 3 to 22 s each on 8 vCPUs (AMD EPYC, Intel Xeon).", "r²SCAN single points of the bulk references in our DFT code, 2 runs (2 atoms): 4 s each on 16 vCPUs (AMD EPYC)."]}